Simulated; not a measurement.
{"formula": "AlF3", "space_group": "Cmcm", "property": "core-level shift in X-ray photoemission", "of": {"line": "F 1s", "reference": "LiF, in space group 225"}, "method": {"name": "r²SCAN without spin–orbit coupling, with a core electron taken out of one atom in a supercell of 96 atoms, and the valence electrons relaxed (ΔSCF). Our own script subtracts the reference crystal's result", "program": "VASP 6.6.1, with our DFT code and pydefect 0.10.1 for a charged supercell's images", "known_error": "We have set no line of F against a measurement. Counted from the valence band's top, O's line in four ionic oxides came out 1.1 to 1.4 eV too high in our tests, and any such error in the reference's line makes this shift too low, unless this crystal shares it."}, "notes": ["The hole leaves the supercell charged. The screening part includes a correction of +1.06 eV for its periodic images, with the electrons' permittivity of 1.8 that our DFT code gives in r²SCAN.", "Counted from the valence band's top, as the known error's measurements of such crystals are too, a shift tells as much of that top as of the atom's charge. Counted from the Fermi level, as most spectra are, the line would lie higher by up to that top's real distance from the conduction band. The top is r²SCAN's, whose error differs between kinds of state, so a small shift between two crystals with unlike tops may be the functional's.", "The reference is counted from its valence band's top, so the shift is higher than it would be from its Fermi level, by up to its gap. The reference's hole is corrected for its periodic images, and that is subtracted with it.", "The sites of F are numbered as the structure lists them, and a value without a site is the mean over its atoms.", "A positive shift is a higher binding energy than the reference's. The initial-state part is from the level's depth in the ground state, and the screening part is positive where the hole is screened less well than in the reference. Satellites, vibrations and surfaces are left out.", "The level's depth is from the crystal's own cell, and the screening part from two runs of the supercell with the same settings, with the hole and without. There the hole's atom is a species of its own, and the others may have softer PAW files.", "The reference was calculated at its measured structure.", "The remaining notes are on the crystal's structure and ground state.", "A real form can lie above another if it is made at high pressure or temperature. DFT can also misrank two forms, as r²SCAN puts rutile above anatase, and hcp Co above bcc.", "The gap of a halide in r²SCAN is typically 25 to 35% too narrow, by our tests."], "structure": {"cell": {"a": 6.927, "b": 11.936, "c": 7.083}, "sites": [["Al", "4a", 0, 0, 0], ["Al", "8d", 0.25, 0.25, 0], ["F", "4c", 0, 0.0274, 0.25], ["F", "8f", 0, 0.2861, 0.0355], ["F", "8g", 0.2223, 0.7269, 0.25], ["F", "16h", 0.1841, 0.1051, 0.5313]], "relaxed_in": "r²SCAN", "starting_structure": "a measured one from the Crystallography Open Database"}, "values": {"binding_energy_shift_eV": 1.06, "initial_state_part_eV": 0.65, "screening_part_eV": 0.41, "binding_energy_shift_by_site_eV": {"F1": 1.07, "F2": 1.08, "F3": 1.04, "F4": 1.06}, "initial_state_part_by_site_eV": {"F1": 0.68, "F2": 0.65, "F3": 0.62, "F4": 0.65}, "screening_part_by_site_eV": {"F1": 0.39, "F2": 0.43, "F3": 0.42, "F4": 0.41}, "counted_from": "the valence band's top", "reference_counted_from": "the valence band's top"}, "ground_state": {"method": "r²SCAN", "program": "our DFT code", "energy_above_hull_meV_per_atom": 8, "magnetic_order": "none"}, "notes_on_the_results": {"notes": ["Only the shift is given, since we have no measured line of the reference to set a scale.", "The remaining notes are on the crystal's structure and ground state.", "The crystal lies 8 meV per atom above another structure of this formula, a measured one (COD 1000467) in space group R-3c."]}, "run_times": {"this_property": ["Our DFT code, r²SCAN DFPT permittivity and Born charges with their ground state (24 atoms, 36 k-points, further k-points of its own for the field's response): 9 s on 16 vCPUs (AMD EPYC).", "Our DFT code, r²SCAN DFPT permittivity and Born charges with their ground state (2 atoms, 8×8×8 k-mesh, further k-points of its own for the field's response): 19 s on 4 vCPUs (Intel Xeon).", "pydefect, image-charge correction, 2 runs: 2 s each on 4 vCPUs.", "Its runs, timed or not, include those on its reference."]}}